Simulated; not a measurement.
{"material": "amorphous SiO₂/largely crystalline HfO₂ with an oxide layer of 50% Ho and 50% W", "family": "dipole layers between amorphous silica and largely crystalline hafnia", "design": {"dopant": "W", "codopant": "Ho", "share": 50}, "added_cations_1e14_per_cm2": {"Ho": 3.63, "W": 3.63}, "method": "Learned potentials made this structure. NEP89 quenched the two films, and PET-MAD relaxed them, and then, with every mass set to 25 u, melted the middle of the stack at 5000 K, held it at 3200 K for 4.5 ps, cooled it to 1400 K in 9 ps and then to 100 K, and relaxed it. r²SCAN in our DFT code at 500 eV (PAW, Γ point, dipole correction) then relaxed it for up to 12 steps, towards 0.12 eV/Å. Atoms tagged 0 stayed where the potentials put them, and those tagged 2 moved as one body. The undoped stacks' and crystalline oxides' values were calculated beforehand in our DFT code, with the same PAW files. A threshold shift is the vacuum step of a blank, which is the same stack with a layer of HfO₂, less this stack's. The learned potential is poor for open 4f shells, so it melted Y in place of Ho, and only the DFT relaxation tells the two apart. There Ho is trivalent, with its 4f electrons held in the core, so their levels are left out of the gap.", "check_against_measurements": "This method missed its check: for six elements, differences between mean shifts were 0.32 V off, where 0.25 was allowed and predicting no change gives 0.44. That supports a large change's direction, and not its size. The other quantities are unchecked. No measured shift was compared for Ho. No measured shift was compared for W.", "limits": "There is no silicon channel, gate metal or fixed charge, and the layer was put at the interface by hand. The potentials have no explicit long-range electrostatics. PET-MAD's energies favour large dipoles more than r²SCAN's do, so it probably exaggerates differences between layers. The slab's free faces can set its gap. The melt's height is fixed by an assumed volume for each oxide, which the added thickness mostly repeats.", "note": "This is one small glass. Its step scatters from glass to glass by 0.6 to 1.2 V, depending on the layer, so only the mean of many is a prediction. A state's shares are as our DFT code divides it among the atoms, and another division would give other shares.", "caution": "Some of these results are doubtful; see the notes after them.", "zero_of_the_shifts": "The blank only adds HfO₂ to HfO₂, which should shift nothing, yet its vacuum step lies 0.26 ± 0.05 V from that of the stack with no layer, for an unknown cause. So the zero of these shifts is unsure by about that much, and those from the blank were mostly more negative than the measured ones. This layer's mean shift is negative from the blank and positive from the stack with no layer, so the calculation doesn't show which way it moves a threshold.", "threshold_shift_of_all_cells_V": {"mean": -0.226, "standard_error": 0.082, "cells": 126, "mean_from_the_stack_with_no_layer": 0.037}, "r2SCAN": {"vacuum_step_hafnia_less_silica_eV": -0.697, "slab_gap_eV": 2.577, "highest_filled_state_shares": {"O": 0.95, "Si": 0.0, "Hf": 0.05, "W": 0.0, "Ho": 0.0}, "lowest_empty_state_shares": {"O": 0.41, "Si": 0.03, "Hf": 0.0, "W": 0.56, "Ho": 0.01}, "threshold_shift_V": -0.593, "largest_force_left_eV_per_angstrom": 0.088, "dopants": {"Ho": {"effective_coordination_number": 5.02, "oxygen_bond_angstrom": 2.209, "share_of_its_oxygens_on_Si": 0.33, "share_of_its_oxygens_on_Hf": 0.38}, "W": {"effective_coordination_number": 3.9, "oxygen_bond_angstrom": 1.784, "share_of_its_oxygens_on_Si": 0.19, "share_of_its_oxygens_on_Hf": 0.31}}, "Si_O_Si_bridges": 42, "oxygens_on_one_Si": 12, "O_O_bonds": 0}, "structure_from_the_learned_potentials": {"cell_angstrom": [10.5, 10.5, 30.0], "elements": "O Si O Si O O O Si Si Si Si O O O O O O O Si O O O O O O O O Si Si O O O Si Si Si Si O O O O O Si O Si Si O O Si O O O Si Si Si O O Si O O O O O O O O O O Si Si O O Si O O O Hf Hf O O O O Hf Hf O O Hf O O O Hf Hf O Hf O O O O O O Hf Hf Hf O Hf Hf O O O O O O O O O Hf Hf Hf O O O O Hf Hf O O O Hf O O Hf O Hf Hf O Hf O O O O Hf O O O O O W O O W O O O Ho O O Ho Ho O O O O O W O Ho O O O W O", "tags": "00011100100010000111001100100010110000110000111000011111110011111011111012211122112222122111112111222211121111111112222122222211112121212212222211111111111111111111111111", "positions_angstrom": [[5.39, 8.342, 5.793], [2.246, 3.444, 5.877], [2.34, 6.485, 7.861], [2.499, 9.26, 11.364], [8.976, 5.383, 10.528], [6.265, 9.305, 12.624], [1.194, 2.421, 5.159], [0.856, 8.887, 6.375], [7.795, 4.365, 10.039], [4.861, 2.137, 6.491], [2.404, 6.354, 6.232], [0.125, 1.775, 7.484], [10.088, 7.195, 12.526], [1.341, 10.381, 5.938], [5.27, 7.155, 8.108], [6.27, 3.005, 6.503], [5.158, 4.375, 8.352], [3.651, 2.95, 10.339], [2.54, 1.866, 10.92], [5.012, 6.485, 15.974], [3.773, 2.955, 5.584], [7.704, 4.504, 8.387], [8.929, 9.458, 12.911], [4.674, 4.311, 12.862], [3.962, 6.274, 5.863], [1.108, 8.76, 7.973], [2.315, 8.144, 10.151], [6.443, 4.4, 7.356], [5.823, 9.786, 6.406], [7.312, 9.922, 5.818], [7.726, 0.249, 10.299], [1.628, 7.661, 5.637], [7.086, 2.429, 16.64], [7.273, 1.721, 10.759], [0.986, 2.712, 8.464], [5.941, 8.342, 8.964], [6.418, 5.698, 6.364], [5.719, 9.681, 8.035], [2.961, 0.264, 10.963], [1.059, 9.314, 12.136], [4.353, 1.982, 8.042], [0.433, 1.247, 5.981], [5.031, 0.62, 5.933], [8.786, 10.09, 6.37], [10.048, 8.793, 11.959], [5.216, 8.453, 10.374], [3.645, 8.659, 12.356], [1.553, 7.498, 8.874], [9.752, 8.802, 6.107], [9.444, 0.815, 5.518], [1.853, 4.984, 5.542], [5.923, 5.21, 12.463], [10.452, 5.243, 9.913], [5.181, 8.29, 11.978], [9.663, 9.042, 10.397], [2.123, 2.426, 12.35], [7.491, 9.434, 13.675], [6.085, 2.28, 9.828], [0.121, 3.906, 9.111], [8.699, 10.322, 7.986], [7.544, 8.27, 9.207], [6.531, 4.812, 10.968], [7.053, 5.016, 13.647], [0.251, 6.658, 9.278], [1.429, 1.84, 9.728], [2.088, 3.343, 7.476], [0.985, 5.094, 11.212], [8.457, 9.61, 9.432], [4.783, 2.986, 9.203], [8.382, 2.901, 10.463], [6.987, 1.717, 12.319], [5.295, 6.881, 6.506], [6.988, 0.938, 17.339], [7.808, 0.565, 24.837], [7.48, 9.315, 23.023], [4.848, 5.769, 20.712], [6.695, 9.567, 16.448], [0.842, 7.623, 21.174], [10.249, 0.57, 24.786], [4.952, 9.321, 22.827], [0.777, 9.326, 19.192], [7.361, 4.03, 19.598], [1.118, 4.065, 23.312], [2.558, 4.064, 24.839], [4.999, 7.57, 24.785], [8.954, 5.815, 24.412], [6.037, 9.473, 19.06], [7.808, 4.065, 24.841], [2.231, 2.315, 23.024], [10.008, 2.332, 20.711], [7.283, 7.798, 19.352], [3.343, 1.436, 14.911], [7.372, 0.671, 19.526], [6.098, 0.499, 21.151], [2.558, 0.564, 24.838], [2.215, 0.387, 17.299], [7.314, 8.206, 14.753], [0.839, 0.493, 21.181], [7.48, 2.316, 23.025], [3.703, 5.814, 24.413], [3.704, 9.314, 24.412], [6.368, 4.066, 23.314], [1.1, 5.923, 19.248], [10.156, 5.76, 20.684], [9.942, 9.357, 20.682], [2.23, 9.315, 23.024], [3.642, 4.148, 20.806], [6.106, 7.709, 21.118], [8.531, 9.482, 19.145], [0.856, 4.029, 21.143], [3.328, 9.336, 19.178], [6.116, 4.1, 21.236], [7.138, 3.887, 17.432], [7.25, 7.792, 17.279], [4.633, 2.318, 20.723], [1.117, 0.565, 23.313], [8.954, 2.316, 24.414], [10.249, 4.07, 24.782], [10.203, 2.322, 22.828], [8.813, 0.666, 20.958], [7.809, 7.565, 24.838], [1.118, 7.565, 23.31], [8.954, 9.315, 24.413], [2.558, 7.564, 24.836], [10.202, 9.324, 22.827], [10.202, 5.824, 22.827], [4.697, 9.343, 20.678], [6.15, 2.377, 19.406], [2.938, 4.558, 16.04], [2.013, 7.745, 19.404], [2.23, 5.814, 23.024], [2.156, 0.552, 19.466], [6.368, 7.565, 23.312], [3.593, 7.365, 20.652], [6.367, 0.564, 23.312], [3.967, 5.377, 18.533], [7.481, 5.814, 23.026], [10.249, 7.57, 24.783], [2.464, 7.295, 17.257], [3.703, 2.314, 24.414], [4.953, 2.321, 22.83], [4.998, 4.069, 24.785], [4.999, 0.567, 24.784], [4.952, 5.824, 22.829], [8.842, 4.131, 20.978], [3.118, 10.438, 15.847], [8.697, 2.443, 18.997], [0.588, 3.805, 17.242], [0.238, 5.479, 12.824], [2.129, 9.376, 14.946], [4.78, 9.615, 16.157], [3.558, 0.548, 21.029], [7.151, 6.234, 15.604], [5.541, 6.792, 12.428], [3.423, 2.141, 19.097], [3.149, 3.405, 13.95], [7.744, 2.84, 13.879], [9.645, 4.196, 13.277], [9.153, 5.27, 15.923], [0.818, 2.112, 19.249], [8.894, 7.389, 20.512], [1.607, 5.334, 13.868], [3.589, 5.96, 16.889], [6.438, 5.876, 19.345], [2.093, 3.887, 19.208], [7.397, 0.122, 14.774], [8.699, 2.558, 16.094], [6.182, 2.658, 15.355], [9.379, 4.052, 17.199], [9.084, 5.124, 18.673]]}, "structure_after_r2SCAN": {"cell_angstrom": [10.5, 10.5, 30.0], "elements": "O Si O Si O O O Si Si Si Si O O O O O O O Si O O O O O O O O Si Si O O O Si Si Si Si O O O O O Si O Si Si O O Si O O O Si Si Si O O Si O O O O O O O O O O Si Si O O Si O O O Hf Hf O O O O Hf Hf O O Hf O O O Hf Hf O Hf O O O O O O Hf Hf Hf O Hf Hf O O O O O O O O O Hf Hf Hf O O O O Hf Hf O O O Hf O O Hf O Hf Hf O Hf O O O O Hf O O O O O W O O W O O O Ho O O Ho Ho O O O O O W O Ho O O O W O", "tags": "00011100100010000111001100100010110000110000111000011111110011111011111012211122112222122111112111222211121111111112222122222211112121212212222211111111111111111111111111", "positions_angstrom": [[5.39, 8.342, 5.793], [2.246, 3.444, 5.877], [2.34, 6.485, 7.861], [2.502, 9.276, 11.358], [8.986, 5.387, 10.519], [6.251, 9.371, 12.634], [1.194, 2.421, 5.159], [0.856, 8.887, 6.375], [7.798, 4.372, 10.04], [4.861, 2.137, 6.491], [2.404, 6.354, 6.232], [0.125, 1.775, 7.484], [10.06, 7.232, 12.502], [1.341, 10.381, 5.938], [5.27, 7.155, 8.108], [6.27, 3.005, 6.503], [5.158, 4.375, 8.352], [3.645, 2.96, 10.328], [2.538, 1.88, 10.922], [5.174, 6.563, 15.93], [3.773, 2.955, 5.584], [7.704, 4.504, 8.387], [8.931, 9.532, 12.86], [4.684, 4.378, 12.836], [3.962, 6.274, 5.863], [1.108, 8.76, 7.973], [2.311, 8.148, 10.15], [6.443, 4.4, 7.356], [5.823, 9.786, 6.406], [7.312, 9.922, 5.818], [7.714, 0.258, 10.289], [1.628, 7.661, 5.637], [7.248, 2.531, 16.592], [7.267, 1.73, 10.761], [0.986, 2.712, 8.464], [5.941, 8.342, 8.964], [6.418, 5.698, 6.364], [5.719, 9.681, 8.035], [2.969, 0.28, 10.962], [1.056, 9.342, 12.112], [4.353, 1.982, 8.042], [0.433, 1.247, 5.981], [5.031, 0.62, 5.933], [8.786, 10.09, 6.37], [10.043, 8.828, 11.94], [5.226, 8.486, 10.372], [3.648, 8.669, 12.342], [1.553, 7.498, 8.874], [9.752, 8.802, 6.107], [9.444, 0.815, 5.518], [1.853, 4.984, 5.542], [5.95, 5.261, 12.456], [10.46, 5.245, 9.91], [5.194, 8.335, 11.98], [9.669, 9.054, 10.371], [2.115, 2.462, 12.34], [7.506, 9.511, 13.655], [6.083, 2.287, 9.823], [0.121, 3.906, 9.111], [8.699, 10.322, 7.986], [7.544, 8.271, 9.196], [6.54, 4.838, 10.957], [7.089, 5.059, 13.621], [0.248, 6.656, 9.26], [1.432, 1.844, 9.726], [2.088, 3.343, 7.476], [0.992, 5.126, 11.206], [8.448, 9.617, 9.431], [4.782, 2.987, 9.204], [8.378, 2.907, 10.462], [6.976, 1.738, 12.316], [5.295, 6.881, 6.506], [7.176, 1.039, 17.283], [7.983, 0.678, 24.744], [7.655, 9.428, 22.931], [5.007, 5.87, 20.629], [6.818, 9.649, 16.46], [1.028, 7.738, 21.074], [10.424, 0.683, 24.694], [5.126, 9.434, 22.735], [0.944, 9.432, 19.097], [7.533, 4.143, 19.519], [1.292, 4.178, 23.22], [2.732, 4.176, 24.746], [5.173, 7.682, 24.693], [9.129, 5.928, 24.32], [6.212, 9.573, 18.92], [7.983, 4.178, 24.749], [2.406, 2.428, 22.932], [10.181, 2.448, 20.622], [7.462, 7.89, 19.283], [3.513, 1.567, 14.847], [7.557, 0.783, 19.448], [6.274, 0.596, 21.047], [2.733, 0.677, 24.746], [2.343, 0.514, 17.216], [7.382, 8.27, 14.713], [1.015, 0.602, 21.086], [7.655, 2.429, 22.933], [3.877, 5.927, 24.321], [3.878, 9.426, 24.32], [6.542, 4.179, 23.221], [1.277, 6.029, 19.153], [10.346, 5.871, 20.598], [10.122, 9.467, 20.593], [2.405, 9.428, 22.932], [3.805, 4.261, 20.718], [6.284, 7.834, 21.02], [8.698, 9.584, 19.073], [1.037, 4.141, 21.04], [3.499, 9.455, 19.082], [6.282, 4.206, 21.143], [7.322, 4.01, 17.35], [7.42, 7.849, 17.219], [4.805, 2.433, 20.633], [1.292, 0.678, 23.221], [9.129, 2.428, 24.322], [10.424, 4.183, 24.69], [10.378, 2.435, 22.736], [8.993, 0.779, 20.874], [7.984, 7.678, 24.746], [1.293, 7.678, 23.218], [9.128, 9.428, 24.32], [2.733, 7.676, 24.744], [10.377, 9.437, 22.734], [10.376, 5.937, 22.735], [4.874, 9.457, 20.574], [6.322, 2.49, 19.315], [3.05, 4.683, 15.9], [2.187, 7.858, 19.301], [2.405, 5.926, 22.932], [2.325, 0.672, 19.383], [6.542, 7.678, 23.22], [3.778, 7.474, 20.535], [6.542, 0.677, 23.22], [4.101, 5.45, 18.424], [7.656, 5.927, 22.934], [10.424, 7.683, 24.691], [2.628, 7.421, 17.158], [3.878, 2.427, 24.322], [5.128, 2.434, 22.738], [5.173, 4.182, 24.693], [5.174, 0.679, 24.692], [5.126, 5.936, 22.736], [9.016, 4.252, 20.884], [3.261, 10.566, 15.778], [8.866, 2.552, 18.916], [0.748, 3.926, 17.158], [0.218, 5.515, 12.805], [2.277, 9.522, 14.85], [4.904, 9.732, 16.124], [3.734, 0.658, 20.937], [7.294, 6.325, 15.571], [5.592, 6.844, 12.413], [3.592, 2.262, 19.012], [3.161, 3.484, 13.908], [7.776, 2.898, 13.829], [9.656, 4.197, 13.221], [9.316, 5.4, 15.808], [0.993, 2.236, 19.162], [9.078, 7.486, 20.419], [1.598, 5.379, 13.827], [3.714, 6.054, 16.793], [6.596, 5.974, 19.261], [2.258, 3.997, 19.144], [7.456, 0.2, 14.749], [8.84, 2.672, 15.996], [6.298, 2.742, 15.34], [9.541, 4.17, 17.09], [9.259, 5.229, 18.566]]}, "notes_on_the_results": {"known_limit": "Where our DFT code holds a lanthanide's 4f shell in the core, it uses pslibrary's PAW files with an added f projector. That projector was set by agreement with VASP, so a repeat in VASP isn't wholly independent. "}, "run_times": ["melt and quench of 2 cells with the learned potential PET-MAD, 64 runs (170 atoms): 2,266 to 6,085 s each on 4 vCPUs (AMD EPYC, Intel Xeon).", "r²SCAN relaxation in our DFT code, 127 runs (170 atoms): 151 to 2,371 s each on 16 vCPUs (AMD EPYC, Intel Xeon).", "HSE06 single point in our DFT code, 4 runs (170 atoms): 523 to 592 s each on 16 vCPUs (AMD EPYC)."]}